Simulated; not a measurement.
{"formula": "CdInPS", "space_group": "R3m", "property": "vacancy", "of": {"defect": "S vacancy", "charge": 0}, "method": {"name": "r²SCAN+rVV10 supercell, relaxed in a fixed cell", "program": "dft", "known_error": "In 25 pure metals the vacancy's energy was 0.3 eV from the measured one on average and up to 1.1 eV off, and five vacancies other than O's in compounds with a gap were 0.2 to 1.1 eV too low; no alloy or metallic compound was checked, and of magnetic compounds only two oxides, whose O vacancies were 0.3 and 0.9 eV too high."}, "notes": ["It is in a supercell of 64 atoms that repeats every 11.7 Å.", "In the compound the chemical potential of S is at most its element's, and wherever it is lower, the vacancy costs less by as much.", "Only the neutral defect was calculated, though in a crystal with a gap a charged one may cost less.", "The remaining notes are on the crystal's structure and ground state.", "The gap in r²SCAN+rVV10 is typically 20 to 30% too narrow, by our tests."], "values": {"formation_energy_with_its_atom_put_in_its_element_eV": 3.1, "the_same_with_no_atom_moved_eV": 3.7, "element_as": "orthorhombic S₈ (space group Fddd)", "change_of_net_moment_muB": 0.0}, "structure": {"cell": {"a": 4.148, "c": 20.371}, "sites": [["Cd", "3a", 0, 0, 0], ["In", "3a", 0, 0, 0.4966], ["P", "3a", 0, 0, 0.1242], ["S", "3a", 0, 0, 0.6208]], "relaxed_in": "r²SCAN+rVV10", "starting_structure": "a calculated one, made by putting other elements into a structure from the Materials Project or the Crystallography Open Database and relaxing it with the learned potential PET-OMat"}, "ground_state": {"method": "r²SCAN+rVV10", "program": "dft", "energy_above_hull_meV_per_atom": 12, "magnetic_order": "none"}, "notes_on_the_results": {"notes": ["Relaxing moves the nearest atoms: 1 In by 0.55 Å inwards; 3 Cd by between 0.49 Å inwards and 0.35 Å outwards. The distances that shorten by 0.4 Å or more, to under 3.6 Å, are 1 Cd–Cd from 4.15 to 3.30 Å and 2 Cd–In from 4.21 to 3.29 Å.", "The crystal's gap in r²SCAN+rVV10 is 1.14 eV, and the vacancy leaves no level deep in it, and no free electrons or holes. Its filled levels lie in the valence band or near it, so any electrons that it frees lie that low, which doesn't rule out a deep donor.", "A learned potential (PET-OMat) gave DFT its first guess. It also pushed the atoms around this vacancy to look for other minima, and the lowest that it reached in that way led DFT to the form that counts. Such a search can miss a still lower one. Also relaxed: the same site from its first guess, 0.04 eV higher (its largest move is In's 0.53 Å and its shortest new contact is Cd–In at 3.52 Å)."]}, "run_times": {"this_property": ["The learned potential PET-OMat, relaxations of a supercell with a vacancy (63 atoms, 1 defect position): 43 s on 16 vCPUs (AMD EPYC).", "r²SCAN+rVV10 relaxation in a fixed cell, 4 runs (4 k-points): from 16 s (63 atoms, 4 steps) to 64 s (64 atoms, 4 steps) on 16 vCPUs (Intel Xeon), summing to 3.2 min.", "r²SCAN+rVV10 single point, 8 runs (63 atoms): from 12 s (4 k-points, spin-polarised) to 2.1 min (3×3×3 k-mesh) on 16 vCPUs, summing to 5.7 min.", "r²SCAN+rVV10 single point, 2 runs: 8 s (4 atoms, 432 k-points) and 48 s (63 atoms, 4 k-points) on 4 vCPUs (Intel Xeon).", "r²SCAN+rVV10 single point (4 atoms, 64 k-points): 5 s on 4 vCPUs (Intel Xeon 6975P-C).", "Together these used 2.6 vCPU-hours.", "Its runs, timed or not, include those on the perfect crystal, but not any shared ones behind its element's energy."]}}